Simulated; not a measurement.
{"formula": "Ni2MnIn", "space_group": "Fm-3m", "property": "relaxed structure and ground state", "method": {"name": "vdW-DF2", "program": "VASP 6.6.1", "in_general": "The crystal is relaxed with density functional theory in VASP, a plane-wave PAW code, using vdW-DF2, a nonlocal van der Waals functional, with spin. DFT starts from a learned potential's guess (PET-MAD or PET-OMat) where that lies near the starting structure, and from the starting structure too where the guess goes far. A few collinear magnetic orders are tried wherever a moment survives, and the relaxation keeps the starting symmetry unless such an order lowers it. All this is at 0 K, for perfectly ordered crystals, without zero-point energy, spin–orbit coupling or a Hubbard U. VASP gives the energies, forces and stresses, and our own optimiser moves the atoms and the cell, with the stress corrected for the finite cutoff.", "caveats": ["This functional's exchange is a GGA's, which makes a magnetic insulator's gap far too narrow, or closes it. In our test rev-vdW-DF2 gave NiCl₂ 1.0 eV, where HSE06 gave 4.2."]}, "notes": ["This functional's exchange is a GGA's, which makes a magnetic insulator's gap far too narrow, or closes it. In our test rev-vdW-DF2 gave NiCl₂ 1.0 eV, where HSE06 gave 4.2."], "values": {"volume_Å3_per_atom": 15.06, "density_g_per_cm3": 7.91, "formation_energy_eV_per_atom": -0.011, "band_gap_eV": 0.0, "magnetic_order": "ferromagnetic", "net_spin_moment_μB_per_formula_unit": 4.22, "largest_atomic_spin_moment_μB": 3.59}, "structure": {"cell": {"a": 6.223}, "sites": [["Ni", "8c", 0.25, 0.25, 0.25], ["Mn", "4a", 0, 0, 0], ["In", "4b", 0.5, 0.5, 0.5]], "relaxed_in": "vdW-DF2", "starting_structure": "a measured one from the Crystallography Open Database", "before_relaxation": {"space_group": "Fm-3m", "cell": {"a": 6.075}, "sites": [["Ni", "8c", 0.25, 0.25, 0.25], ["Mn", "4a", 0, 0, 0], ["In", "4b", 0.5, 0.5, 0.5]]}}, "measured": ["Measured at an unlisted temperature: a = 6.075 Å (Buschow et al., Journal of Magnetism and Magnetic Materials 38, 1, 1983; COD 1537968). The relaxed volume is 7.5% larger."], "notes_on_the_results": {"notes": ["Relaxed Ni₂MnIn: space group Fm-3m, 4 atoms in the primitive cell, 15.06 Å³ per atom, 7.91 g/cm³", "Neighbours: Ni has 4 Mn at 2.69 Å, 4 In at 2.69 Å and 6 Ni at 3.11 Å. Mn has 8 Ni at 2.69 Å and 6 In at 3.11 Å. In has 8 Ni at 2.69 Å and 6 Mn at 3.11 Å.", "Formation energy: −0.011 eV per atom, from ferromagnetic fcc Ni (space group Fm-3m), antiferromagnetic γ-Mn (space group I4/mmm, not its usual form) and tetragonal In (space group I4/mmm).", "Magnetism: ferromagnetic, with a net moment of 4.22 μB per formula unit (μ₀M = 0.817 T). The moments within atomic spheres, whose radii are about 0.4 of each atom's shortest bond and so grow with it, are Ni 0.32, Mn 3.59 μB.", "This is the lowest state found from six collinear starts. On the structure relaxed from parallel spins, rougher runs with fewer k-points give the states these energies in meV per Mn, by the share of Mn–Mn pairs that are opposed: parallel, 0; 1/4 at 4.40 Å and half at 6.22 Å, +34; 2/3 at 4.40 Å and 1/3 at 6.22 Å, +36; half at 4.40 Å and all at 6.22 Å, +38. With each relaxed and with the full k-points, the best other state of short period lies 47 meV per Mn higher. An order that turns over less often, as with two layers up and two down, or unevenly, as with one spin in four, lies closer to parallel spins, at +34 meV per Mn in the rougher runs, but isn't counted as the best other state. The list leaves out further states, from +45 up.", "Band gap (vdW-DF2): none, so it is a metal. The density of states at the Fermi level, averaged over about 0.1 eV, is 0.70 per eV per atom. Its spin polarisation is 32%, in favour of the minority spin."]}, "run_times": {"this_calculation": ["VASP, vdW-DF2 single point, 9 runs (spin-polarised): from 25 s (4 atoms, 5×5×5 k-mesh, light settings) to 17 min (8 atoms, 500 k-points) on 16 vCPUs, summing to 29 min.", "VASP, vdW-DF2 single point, 2 runs (16 atoms, 128 k-points, spin-polarised, light settings): 4.4 to 6.9 min each on 32 vCPUs (Intel Xeon).", "The learned potential PET-OMat, finite-difference Hessian to precondition DFT's relaxation, 3 runs: from 7 s to 11 s (both of those: 4 atoms) on 4 vCPUs (Intel Xeon), summing to 27 s.", "VASP, vdW-DF2 relaxation, 4 runs (spin-polarised, 3 steps): from 2.3 min (4 atoms, 7×7×7 k-mesh) to 23 min (8 atoms, 500 k-points) on 16 vCPUs (AMD EPYC), summing to 39 min.", "VASP, vdW-DF2 single point with band energies (4 atoms, 12×12×12 k-mesh, bands at 72 k-points, spin-polarised): 98 s on 16 vCPUs (AMD EPYC).", "Together these used 25 vCPU-hours."]}}